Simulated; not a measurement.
{"formula": "K2LiUBr6", "space_group": "Fm-3m", "property": "effective masses", "method": {"name": "r²SCAN+U without spin–orbit coupling or phonons, as the bare bands' conductivity masses, averaged over each edge's carriers at 300 K", "program": "The DFT code and BoltzTraP2 26.3.1"}, "notes": ["The distance to the next band is the least at one k-point, among the states within 0.1 eV of the edge.", "A density-of-states mass is that of one band with both spins which would hold as many carriers.", "The moments are held in their order, which a real crystal may have lost at 300 K. Another order, even of nearly the same energy, can halve or double a heavy mass.", "These masses can depend strongly on the U, and with the same U two codes differed by a quarter in one of our tests. Real carriers in such a crystal may hop as small polarons, which are left out.", "In reality an actinide's 5f bands are much changed by spin–orbit coupling and by correlation, which are left out, so the figures for any edge that is made of them are only a rough guide.", "The remaining notes are on the crystal's structure and ground state.", "The ground state's moments on uranium are the spins alone, without the orbital moments that spin–orbit coupling brings. The real moments on uranium, and their order, may be quite different, or they may vanish.", "In our tests on UO₂, CeO₂ and CeF₃, the gap in r²SCAN+U was about 1 to 3 eV too narrow (against the measured gaps in Chen and Kaltsoyannis, J. Phys. Chem. C 126, 11426, 2022; Lukens et al., Chemical Science, 2023; and Itoh et al., Journal of Luminescence, 2009).", "With spin–orbit coupling a gap in r²SCAN+U is usually too narrow, so it needn't be nearer the real one than the gap without.", "r²SCAN+U can choose the wrong magnetic order, or give one to a crystal that really has none."], "caution": "Some of these results are doubtful; see the notes after them.", "values": {"electron_mass_mₑ": 0.43, "electron_density_of_states_mass_mₑ": 0.31, "effective_density_of_conduction_states_at_300_K_per_cm3": 4.4e+18, "conduction_bottom_at": "Γ", "distance_to_the_next_conduction_band_of_its_spin_eV": 0.17, "distance_to_the_conduction_bottom_of_the_other_spin_eV": 0.03, "hole_mass_mₑ": 39, "hole_density_of_states_mass_mₑ": 15, "effective_density_of_valence_states_at_300_K_per_cm3": 1.4e+21, "valence_top_at": "L", "distance_to_the_next_valence_band_of_its_spin_eV": 0.0, "distance_to_the_valence_top_of_the_other_spin_eV": 2.4}, "structure": {"cell": {"a": 11.146}, "sites": [["K", "8c", 0.25, 0.25, 0.25], ["Li", "4a", 0, 0, 0], ["U", "4b", 0.5, 0.5, 0.5], ["Br", "24e", 0.2414, 0, 0]], "relaxed_in": "r²SCAN+U (U = 1 eV on uranium)", "starting_structure": "a calculated one from the Alexandria database"}, "ground_state": {"method": "r²SCAN+U", "program": "dft", "energy_above_hull_meV_per_atom": 82, "magnetic_order": "ferromagnetic", "kind_of_order_is_decided_in_this_method": false}, "notes_on_the_results": {"notes": ["The remaining notes are on the crystal's structure and ground state.", "The magnetic order is undecided, since the lowest states are too close to rank with confidence. The spins lie 7.9 Å or more apart and hardly couple, so they would be paramagnetic at all but the lowest temperatures."], "on_the_method": {"known_error": "We have no test on magnets or on bands as narrow as its holes', whose masses depend strongly on the functional and the U, and whose real carriers often hop as small polarons."}}, "run_times": {"this_property": ["r²SCAN+U single point with band energies (10 atoms, 128 k-points, bands at 16 k-points, spin-polarised): 33 s on 4 vCPUs (Intel Xeon).", "r²SCAN+U single point with band energies, 4 runs (10 atoms, 128 k-points, spin-polarised): from 11 s (bands at 27 k-points) to 80 s (bands at 320 k-points) on 16 vCPUs (Intel Xeon), summing to 2.7 min.", "BoltzTraP2, band interpolation and Boltzmann transport (10 atoms, 11 bands, 53 irreducible k-points): 4 s on 4 vCPUs (AMD EPYC).", "Together these used 46 vCPU-minutes."]}}